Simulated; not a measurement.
{"formula": "Tl2GaPaCl8", "space_group": "P2/m", "property": "spin–orbit splittings at the band edges", "method": {"name": "r²SCAN with spin–orbit coupling", "program": "dft", "known_error": "In our tests on 11 semiconductors with no atom heavier than tellurium, r²SCAN's split-off energies were typically 5% under the measured ones (in Carrier and Wei, arXiv:cond-mat/0403409), while its gaps are usually too narrow, and its spin splittings have had only one test against measurement (Sakano et al., arXiv:1205.3005)."}, "notes": ["The bands, and so the gap, were made self-consistent with spin–orbit coupling, with no atom moved.", "The crystal has an inversion, which with time reversal keeps every level twofold, so no band's spins are split.", "Coordinates of k are in the reciprocal axes of the conventional cell.", "The remaining notes are on the crystal's structure and ground state.", "Few compounds of Pa have been made, so a missing competing phase is likelier than usual.", "Where empty 5f levels set the gap, that in r²SCAN+rVV10 can be far narrower than a hybrid functional's, and we haven't tested it against measurement.", "With spin–orbit coupling a gap in r²SCAN+rVV10 is usually too narrow, so it needn't be nearer the real one than the gap without."], "values": {"r²SCAN_gap_without_the_coupling_eV": 0.99, "r²SCAN_gap_with_the_coupling_eV": 0.86, "valence_top_at": "zone-boundary point k = (0, 0.5, 0)", "conduction_bottom_at": "zone-boundary point k = (0, 0, 0.5)", "valence_spin_splitting_meV": 0, "valence_spin_splitting_coefficient_α_eV_Å": 0, "conduction_spin_splitting_meV": 0, "conduction_spin_splitting_coefficient_α_eV_Å": 0}, "structure": {"cell": {"a": 6.058, "b": 8.82, "c": 7.522, "beta": 89.24}, "sites": [["Tl", "2i", 0, 0.2319, 0], ["Ga", "1g", 0.5, 0, 0.5], ["Pa", "1h", 0.5, 0.5, 0.5], ["Cl", "2m", 0.2347, 0, 0.1988], ["Cl", "2n", 0.3013, 0.5, 0.204], ["Cl", "4o", 0.2484, 0.2885, 0.6176]], "relaxed_in": "r²SCAN+rVV10", "starting_structure": "a calculated one from the Alexandria database"}, "ground_state": {"method": "r²SCAN+rVV10", "program": "dft", "energy_above_hull_meV_per_atom": 143, "magnetic_order": "none"}, "notes_on_the_results": {"notes": ["Without the coupling, neither edge is a threefold level that lies clear of the other bands, so no split-off energy is given.", "The remaining notes are on the crystal's structure and ground state.", "The crystal's strongest bonds, judged by their lengths, formed chains before its relaxation, and now form a three-dimensional network."]}, "run_times": {"this_property": ["r²SCAN single point, 2 runs (12 atoms): 5 s (24 k-points) and 10 s (108 k-points) on 4 vCPUs (AMD EPYC).", "r²SCAN single point with band energies, 2 runs (12 atoms, 24 k-points): 10 s (bands at 58 k-points) and 12 s (bands at 76 k-points) on 16 vCPUs (Intel Xeon).", "r²SCAN+SOC single point with band energies (12 atoms, 24 k-points, with a search for the band edges over many further k-points): 16 s on 16 vCPUs (Intel Xeon).", "Together these used 11 vCPU-minutes."]}}